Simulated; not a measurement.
{"series": "On amorphous AlOF, one Al atom takes one H after another", "what_changes": "their number", "about": "These values are gathered from the members' own records, and the series may have further members that aren't given here. A pair of members is compared in the methods that have both. The methods disagree on it if two put it in opposite orders, each by more than any stated margin, and it's otherwise too close to tell if one is within that margin. Signs are counted likewise. A percentage is null where the mean size is within the margin. Agreement between methods doesn't show that they're right.", "quantities": [{"quantity": "the energy to take up the last ligand from its acid, in eV", "methods_and_checks": ["A model of a step in thermal atomic layer etching. Materials and reagents are varied systematically, so this pair needn't be a known or workable etch. Each value is the energy of its equation's right side less the left, so a large positive one is a very unfavourable step. What isn't in square brackets is a gas. Each gas is the one written molecule, though some would condense or form dimers, as those of Al and Ga do strongly. Plane-wave PAW DFT, with no zero-point terms. Learned potentials proposed the structures, r²SCAN+rVV10 converged them, and any other method is a single point on those. RPBE has no dispersion term, so can put a state that dispersion binds, as it does a large adsorbed molecule, far too high. This sort missed our check against the temperatures at which chlorosilanes and TiCl₄ begin to etch fluoride powders, which tests only an order. Over 17 cases, the energy of an atom's whole removal from one flat face in r²SCAN+rVV10 put 28 of 38 like pairs (74%) in the measured order, where the mark was 75% and chance gives 50%. Those cases rest on seven slabs, and no other ligand or sort of surface was tested. With two or more ligands on the atom, one search alone can miss a far lower form. "], "members": [{"member": "1", "note": "[surface] + H₂ → [Al with 1 H] + HF. It starts from a rebuilt surface, 0.21 eV below the prepared one in r²SCAN+rVV10, in which the Al atom has 4 F and 2 O as neighbours. An O and an F have also traded sites about 5 Å from that atom, which gives 0.05 eV of that gain. Its own record lists a doubt.", "r²SCAN+rVV10": 1.97, "HSE06-D3(BJ)": 1.74, "rev-vdW-DF2": 1.8, "RPBE": 1.64, "ωB97M-V": 1.83}, {"member": "2", "note": "[Al with 1 H] + H₂ → [Al with 2 H] + HF. It starts from a rebuilt surface, 0.21 eV below the prepared one in r²SCAN+rVV10, in which the Al atom has 4 F and 2 O as neighbours. An O and an F have also traded sites about 5 Å from that atom, which gives 0.05 eV of that gain. Its own record lists a doubt.", "r²SCAN+rVV10": 2.25, "HSE06-D3(BJ)": 1.99, "rev-vdW-DF2": 2.08, "RPBE": 1.84, "ωB97M-V": 2.16}, {"member": "3", "note": "No reliable value was found."}], "agreement": {"margin": 0.03, "all methods but RPBE": {"on_each_member's_sign": {"agree": 2, "disagree": 0}, "on_each_pair's_order": {"agree": 1, "disagree": 0}}, "all methods": {"on_each_member's_sign": {"agree": 2, "disagree": 0}, "on_each_pair's_order": {"agree": 1, "disagree": 0}}, "HSE06-D3(BJ) against r²SCAN+rVV10": {"on_each_member's_sign": {"agree": 2, "disagree": 0}, "on_each_pair's_order": {"agree": 1, "disagree": 0}, "mean_difference": -0.245, "mean_absolute_difference_as_percent_of_the_mean_size": 11.6, "mean_absolute_difference_in_changes_between_members_as_percent_of_their_mean_size": 10.7}, "rev-vdW-DF2 against r²SCAN+rVV10": {"on_each_member's_sign": {"agree": 2, "disagree": 0}, "on_each_pair's_order": {"agree": 1, "disagree": 0}, "mean_difference": -0.17, "mean_absolute_difference_as_percent_of_the_mean_size": 8.1, "mean_absolute_difference_in_changes_between_members_as_percent_of_their_mean_size": 0.0}, "ωB97M-V against r²SCAN+rVV10": {"on_each_member's_sign": {"agree": 2, "disagree": 0}, "on_each_pair's_order": {"agree": 1, "disagree": 0}, "mean_difference": -0.115, "mean_absolute_difference_as_percent_of_the_mean_size": 5.5, "mean_absolute_difference_in_changes_between_members_as_percent_of_their_mean_size": 17.9}, "RPBE against r²SCAN+rVV10": {"on_each_member's_sign": {"agree": 2, "disagree": 0}, "on_each_pair's_order": {"agree": 1, "disagree": 0}, "mean_difference": -0.37, "mean_absolute_difference_as_percent_of_the_mean_size": 17.5, "mean_absolute_difference_in_changes_between_members_as_percent_of_their_mean_size": 28.6}}}, {"quantity": "the energy for the atom to leave with its ligands, in eV", "methods_and_checks": ["A model of a step in thermal atomic layer etching. Materials and reagents are varied systematically, so this pair needn't be a known or workable etch. Each value is the energy of its equation's right side less the left, so a large positive one is a very unfavourable step. What isn't in square brackets is a gas. Each gas is the one written molecule, though some would condense or form dimers, as those of Al and Ga do strongly. Plane-wave PAW DFT, with no zero-point terms. Learned potentials proposed the structures, r²SCAN+rVV10 converged them, and any other method is a single point on those. RPBE has no dispersion term, so can put a state that dispersion binds, as it does a large adsorbed molecule, far too high. This sort missed our check against the temperatures at which chlorosilanes and TiCl₄ begin to etch fluoride powders, which tests only an order. Over 17 cases, the energy of an atom's whole removal from one flat face in r²SCAN+rVV10 put 28 of 38 like pairs (74%) in the measured order, where the mark was 75% and chance gives 50%. Those cases rest on seven slabs, and no other ligand or sort of surface was tested. With two or more ligands on the atom, one search alone can miss a far lower form. "], "members": [{"member": "1", "note": "[Al with 1 H] → [vacancy] + AlHF₂. It starts from a rebuilt surface, 0.21 eV below the prepared one in r²SCAN+rVV10, in which the Al atom has 4 F and 2 O as neighbours. An O and an F have also traded sites about 5 Å from that atom, which gives 0.05 eV of that gain. Around the vacancy, 1 of the surface's own O has changed site. That state's energy includes this, on which the methods can differ much. In r²SCAN+rVV10 the vacancy can heal by 0.8 eV. Its own record lists a doubt.", "r²SCAN+rVV10": 5.22, "HSE06-D3(BJ)": 4.94, "rev-vdW-DF2": 4.31, "RPBE": 2.59, "ωB97M-V": 5.09}, {"member": "2", "note": "[Al with 2 H] → [vacancy] + AlH₂F. It starts from a rebuilt surface, 0.21 eV below the prepared one in r²SCAN+rVV10, in which the Al atom has 4 F and 2 O as neighbours. An O and an F have also traded sites about 5 Å from that atom, which gives 0.05 eV of that gain. Around the vacancy, 1 of the surface's own O has changed site. That state's energy includes this, on which the methods can differ much. In r²SCAN+rVV10 the vacancy can heal by 0.8 eV. Its own record lists a doubt.", "r²SCAN+rVV10": 4.81, "HSE06-D3(BJ)": 4.62, "rev-vdW-DF2": 4.0, "RPBE": 2.41, "ωB97M-V": 4.68}, {"member": "3", "note": "No reliable value was found."}], "agreement": {"margin": 0.03, "all methods but RPBE": {"on_each_member's_sign": {"agree": 2, "disagree": 0}, "on_each_pair's_order": {"agree": 1, "disagree": 0}}, "all methods": {"on_each_member's_sign": {"agree": 2, "disagree": 0}, "on_each_pair's_order": {"agree": 1, "disagree": 0}}, "HSE06-D3(BJ) against r²SCAN+rVV10": {"on_each_member's_sign": {"agree": 2, "disagree": 0}, "on_each_pair's_order": {"agree": 1, "disagree": 0}, "mean_difference": -0.235, "mean_absolute_difference_as_percent_of_the_mean_size": 4.7, "mean_absolute_difference_in_changes_between_members_as_percent_of_their_mean_size": 22.0}, "rev-vdW-DF2 against r²SCAN+rVV10": {"on_each_member's_sign": {"agree": 2, "disagree": 0}, "on_each_pair's_order": {"agree": 1, "disagree": 0}, "mean_difference": -0.86, "mean_absolute_difference_as_percent_of_the_mean_size": 17.1, "mean_absolute_difference_in_changes_between_members_as_percent_of_their_mean_size": 24.4}, "ωB97M-V against r²SCAN+rVV10": {"on_each_member's_sign": {"agree": 2, "disagree": 0}, "on_each_pair's_order": {"agree": 1, "disagree": 0}, "mean_difference": -0.13, "mean_absolute_difference_as_percent_of_the_mean_size": 2.6, "mean_absolute_difference_in_changes_between_members_as_percent_of_their_mean_size": 0.0}, "RPBE against r²SCAN+rVV10": {"on_each_member's_sign": {"agree": 2, "disagree": 0}, "on_each_pair's_order": {"agree": 1, "disagree": 0}, "mean_difference": -2.51, "mean_absolute_difference_as_percent_of_the_mean_size": 50.1, "mean_absolute_difference_in_changes_between_members_as_percent_of_their_mean_size": 56.1}}}, {"quantity": "the energy of the whole removal from this site, in eV", "methods_and_checks": ["A model of a step in thermal atomic layer etching. Materials and reagents are varied systematically, so this pair needn't be a known or workable etch. Each value is the energy of its equation's right side less the left, so a large positive one is a very unfavourable step. What isn't in square brackets is a gas. Each gas is the one written molecule, though some would condense or form dimers, as those of Al and Ga do strongly. Plane-wave PAW DFT, with no zero-point terms. Learned potentials proposed the structures, r²SCAN+rVV10 converged them, and any other method is a single point on those. RPBE has no dispersion term, so can put a state that dispersion binds, as it does a large adsorbed molecule, far too high. This sort missed our check against the temperatures at which chlorosilanes and TiCl₄ begin to etch fluoride powders, which tests only an order. Over 17 cases, the energy of an atom's whole removal from one flat face in r²SCAN+rVV10 put 28 of 38 like pairs (74%) in the measured order, where the mark was 75% and chance gives 50%. Those cases rest on seven slabs, and no other ligand or sort of surface was tested. With two or more ligands on the atom, one search alone can miss a far lower form. "], "members": [{"member": "1", "note": "[surface] + H₂ → [vacancy] + AlHF₂ + HF. It starts from a rebuilt surface, 0.21 eV below the prepared one in r²SCAN+rVV10, in which the Al atom has 4 F and 2 O as neighbours. An O and an F have also traded sites about 5 Å from that atom, which gives 0.05 eV of that gain. Around the vacancy, 1 of the surface's own O has changed site. That state's energy includes this, on which the methods can differ much. In r²SCAN+rVV10 the vacancy can heal by 0.8 eV. Its own record lists a doubt.", "r²SCAN+rVV10": 7.19, "HSE06-D3(BJ)": 6.68, "rev-vdW-DF2": 6.11, "RPBE": 4.22, "ωB97M-V": 6.92}, {"member": "2", "note": "[surface] + 2 H₂ → [vacancy] + AlH₂F + 2 HF. It starts from a rebuilt surface, 0.21 eV below the prepared one in r²SCAN+rVV10, in which the Al atom has 4 F and 2 O as neighbours. An O and an F have also traded sites about 5 Å from that atom, which gives 0.05 eV of that gain. Around the vacancy, 1 of the surface's own O has changed site. That state's energy includes this, on which the methods can differ much. In r²SCAN+rVV10 the vacancy can heal by 0.8 eV. Its own record lists a doubt.", "r²SCAN+rVV10": 9.03, "HSE06-D3(BJ)": 8.35, "rev-vdW-DF2": 7.87, "RPBE": 5.88, "ωB97M-V": 8.67}, {"member": "3", "note": "[surface] + 3 H₂ → [vacancy] + AlH₃ + 3 HF. It starts from a rebuilt surface, 0.21 eV below the prepared one in r²SCAN+rVV10, in which the Al atom has 4 F and 2 O as neighbours. An O and an F have also traded sites about 5 Å from that atom, which gives 0.05 eV of that gain. Around the vacancy, 1 of the surface's own O has changed site. That state's energy includes this, on which the methods can differ much. In r²SCAN+rVV10 the vacancy can heal by 0.8 eV. Its own record lists a doubt.", "r²SCAN+rVV10": 10.91, "HSE06-D3(BJ)": 10.05, "rev-vdW-DF2": 9.7, "RPBE": 7.59, "ωB97M-V": 10.46}], "agreement": {"margin": 0.03, "all methods but RPBE": {"on_each_member's_sign": {"agree": 3, "disagree": 0}, "on_each_pair's_order": {"agree": 3, "disagree": 0}}, "all methods": {"on_each_member's_sign": {"agree": 3, "disagree": 0}, "on_each_pair's_order": {"agree": 3, "disagree": 0}}, "HSE06-D3(BJ) against r²SCAN+rVV10": {"on_each_member's_sign": {"agree": 3, "disagree": 0}, "on_each_pair's_order": {"agree": 3, "disagree": 0}, "mean_difference": -0.683, "mean_absolute_difference_as_percent_of_the_mean_size": 7.6, "mean_absolute_difference_in_changes_between_members_as_percent_of_their_mean_size": 9.4}, "rev-vdW-DF2 against r²SCAN+rVV10": {"on_each_member's_sign": {"agree": 3, "disagree": 0}, "on_each_pair's_order": {"agree": 3, "disagree": 0}, "mean_difference": -1.15, "mean_absolute_difference_as_percent_of_the_mean_size": 12.7, "mean_absolute_difference_in_changes_between_members_as_percent_of_their_mean_size": 3.5}, "ωB97M-V against r²SCAN+rVV10": {"on_each_member's_sign": {"agree": 3, "disagree": 0}, "on_each_pair's_order": {"agree": 3, "disagree": 0}, "mean_difference": -0.36, "mean_absolute_difference_as_percent_of_the_mean_size": 4.0, "mean_absolute_difference_in_changes_between_members_as_percent_of_their_mean_size": 4.8}, "RPBE against r²SCAN+rVV10": {"on_each_member's_sign": {"agree": 3, "disagree": 0}, "on_each_pair's_order": {"agree": 3, "disagree": 0}, "mean_difference": -3.15, "mean_absolute_difference_as_percent_of_the_mean_size": 34.8, "mean_absolute_difference_in_changes_between_members_as_percent_of_their_mean_size": 9.4}}}, {"quantity": "the energy to take up the last ligand from another reagent, in eV", "methods_and_checks": ["A model of a step in thermal atomic layer etching. Materials and reagents are varied systematically, so this pair needn't be a known or workable etch. Each value is the energy of its equation's right side less the left, so a large positive one is a very unfavourable step. What isn't in square brackets is a gas. Each gas is the one written molecule, though some would condense or form dimers, as those of Al and Ga do strongly. Plane-wave PAW DFT, with no zero-point terms. Learned potentials proposed the structures, r²SCAN+rVV10 converged them, and any other method is a single point on those. RPBE has no dispersion term, so can put a state that dispersion binds, as it does a large adsorbed molecule, far too high. This sort missed our check against the temperatures at which chlorosilanes and TiCl₄ begin to etch fluoride powders, which tests only an order. Over 17 cases, the energy of an atom's whole removal from one flat face in r²SCAN+rVV10 put 28 of 38 like pairs (74%) in the measured order, where the mark was 75% and chance gives 50%. Those cases rest on seven slabs, and no other ligand or sort of surface was tested. With two or more ligands on the atom, one search alone can miss a far lower form. "], "members": [{"member": "1", "note": "[surface] + SiH₄ → [Al with 1 H] + SiH₃F. It starts from a rebuilt surface, 0.21 eV below the prepared one in r²SCAN+rVV10, in which the Al atom has 4 F and 2 O as neighbours. An O and an F have also traded sites about 5 Å from that atom, which gives 0.05 eV of that gain. Its own record lists a doubt.", "r²SCAN+rVV10": 0.81, "HSE06-D3(BJ)": 0.75, "rev-vdW-DF2": 0.7, "RPBE": 0.66, "ωB97M-V": 0.73}, {"member": "2", "note": "[Al with 1 H] + SiH₄ → [Al with 2 H] + SiH₃F. It starts from a rebuilt surface, 0.21 eV below the prepared one in r²SCAN+rVV10, in which the Al atom has 4 F and 2 O as neighbours. An O and an F have also traded sites about 5 Å from that atom, which gives 0.05 eV of that gain. Its own record lists a doubt.", "r²SCAN+rVV10": 1.1, "HSE06-D3(BJ)": 0.99, "rev-vdW-DF2": 0.98, "RPBE": 0.86, "ωB97M-V": 1.05}, {"member": "3", "note": "No reliable value was found."}], "agreement": {"margin": 0.03, "all methods but RPBE": {"on_each_member's_sign": {"agree": 2, "disagree": 0}, "on_each_pair's_order": {"agree": 1, "disagree": 0}}, "all methods": {"on_each_member's_sign": {"agree": 2, "disagree": 0}, "on_each_pair's_order": {"agree": 1, "disagree": 0}}, "HSE06-D3(BJ) against r²SCAN+rVV10": {"on_each_member's_sign": {"agree": 2, "disagree": 0}, "on_each_pair's_order": {"agree": 1, "disagree": 0}, "mean_difference": -0.085, "mean_absolute_difference_as_percent_of_the_mean_size": 8.9, "mean_absolute_difference_in_changes_between_members_as_percent_of_their_mean_size": 17.2}, "rev-vdW-DF2 against r²SCAN+rVV10": {"on_each_member's_sign": {"agree": 2, "disagree": 0}, "on_each_pair's_order": {"agree": 1, "disagree": 0}, "mean_difference": -0.115, "mean_absolute_difference_as_percent_of_the_mean_size": 12.0, "mean_absolute_difference_in_changes_between_members_as_percent_of_their_mean_size": 3.4}, "ωB97M-V against r²SCAN+rVV10": {"on_each_member's_sign": {"agree": 2, "disagree": 0}, "on_each_pair's_order": {"agree": 1, "disagree": 0}, "mean_difference": -0.065, "mean_absolute_difference_as_percent_of_the_mean_size": 6.8, "mean_absolute_difference_in_changes_between_members_as_percent_of_their_mean_size": 10.3}, "RPBE against r²SCAN+rVV10": {"on_each_member's_sign": {"agree": 2, "disagree": 0}, "on_each_pair's_order": {"agree": 1, "disagree": 0}, "mean_difference": -0.195, "mean_absolute_difference_as_percent_of_the_mean_size": 20.4, "mean_absolute_difference_in_changes_between_members_as_percent_of_their_mean_size": 31.0}}}, {"quantity": "the energy of the whole removal from this site by that reagent, in eV", "methods_and_checks": ["A model of a step in thermal atomic layer etching. Materials and reagents are varied systematically, so this pair needn't be a known or workable etch. Each value is the energy of its equation's right side less the left, so a large positive one is a very unfavourable step. What isn't in square brackets is a gas. Each gas is the one written molecule, though some would condense or form dimers, as those of Al and Ga do strongly. Plane-wave PAW DFT, with no zero-point terms. Learned potentials proposed the structures, r²SCAN+rVV10 converged them, and any other method is a single point on those. RPBE has no dispersion term, so can put a state that dispersion binds, as it does a large adsorbed molecule, far too high. This sort missed our check against the temperatures at which chlorosilanes and TiCl₄ begin to etch fluoride powders, which tests only an order. Over 17 cases, the energy of an atom's whole removal from one flat face in r²SCAN+rVV10 put 28 of 38 like pairs (74%) in the measured order, where the mark was 75% and chance gives 50%. Those cases rest on seven slabs, and no other ligand or sort of surface was tested. With two or more ligands on the atom, one search alone can miss a far lower form. "], "members": [{"member": "1", "note": "[surface] + SiH₄ → [vacancy] + AlHF₂ + SiH₃F. It starts from a rebuilt surface, 0.21 eV below the prepared one in r²SCAN+rVV10, in which the Al atom has 4 F and 2 O as neighbours. An O and an F have also traded sites about 5 Å from that atom, which gives 0.05 eV of that gain. Around the vacancy, 1 of the surface's own O has changed site. That state's energy includes this, on which the methods can differ much. In r²SCAN+rVV10 the vacancy can heal by 0.8 eV. Its own record lists a doubt.", "r²SCAN+rVV10": 6.03, "HSE06-D3(BJ)": 5.68, "rev-vdW-DF2": 5.0, "RPBE": 3.25, "ωB97M-V": 5.82}, {"member": "2", "note": "[surface] + 2 SiH₄ → [vacancy] + AlH₂F + 2 SiH₃F. It starts from a rebuilt surface, 0.21 eV below the prepared one in r²SCAN+rVV10, in which the Al atom has 4 F and 2 O as neighbours. An O and an F have also traded sites about 5 Å from that atom, which gives 0.05 eV of that gain. Around the vacancy, 1 of the surface's own O has changed site. That state's energy includes this, on which the methods can differ much. In r²SCAN+rVV10 the vacancy can heal by 0.8 eV. Its own record lists a doubt.", "r²SCAN+rVV10": 6.72, "HSE06-D3(BJ)": 6.35, "rev-vdW-DF2": 5.67, "RPBE": 3.94, "ωB97M-V": 6.46}, {"member": "3", "note": "[surface] + 3 SiH₄ → [vacancy] + AlH₃ + 3 SiH₃F. It starts from a rebuilt surface, 0.21 eV below the prepared one in r²SCAN+rVV10, in which the Al atom has 4 F and 2 O as neighbours. An O and an F have also traded sites about 5 Å from that atom, which gives 0.05 eV of that gain. Around the vacancy, 1 of the surface's own O has changed site. That state's energy includes this, on which the methods can differ much. In r²SCAN+rVV10 the vacancy can heal by 0.8 eV. Its own record lists a doubt.", "r²SCAN+rVV10": 7.44, "HSE06-D3(BJ)": 7.06, "rev-vdW-DF2": 6.4, "RPBE": 4.67, "ωB97M-V": 7.15}], "agreement": {"margin": 0.03, "all methods but RPBE": {"on_each_member's_sign": {"agree": 3, "disagree": 0}, "on_each_pair's_order": {"agree": 3, "disagree": 0}}, "all methods": {"on_each_member's_sign": {"agree": 3, "disagree": 0}, "on_each_pair's_order": {"agree": 3, "disagree": 0}}, "HSE06-D3(BJ) against r²SCAN+rVV10": {"on_each_member's_sign": {"agree": 3, "disagree": 0}, "on_each_pair's_order": {"agree": 3, "disagree": 0}, "mean_difference": -0.367, "mean_absolute_difference_as_percent_of_the_mean_size": 5.4, "mean_absolute_difference_in_changes_between_members_as_percent_of_their_mean_size": 2.1}, "rev-vdW-DF2 against r²SCAN+rVV10": {"on_each_member's_sign": {"agree": 3, "disagree": 0}, "on_each_pair's_order": {"agree": 3, "disagree": 0}, "mean_difference": -1.04, "mean_absolute_difference_as_percent_of_the_mean_size": 15.5, "mean_absolute_difference_in_changes_between_members_as_percent_of_their_mean_size": 1.4}, "ωB97M-V against r²SCAN+rVV10": {"on_each_member's_sign": {"agree": 3, "disagree": 0}, "on_each_pair's_order": {"agree": 3, "disagree": 0}, "mean_difference": -0.253, "mean_absolute_difference_as_percent_of_the_mean_size": 3.8, "mean_absolute_difference_in_changes_between_members_as_percent_of_their_mean_size": 5.7}, "RPBE against r²SCAN+rVV10": {"on_each_member's_sign": {"agree": 3, "disagree": 0}, "on_each_pair's_order": {"agree": 3, "disagree": 0}, "mean_difference": -2.78, "mean_absolute_difference_as_percent_of_the_mean_size": 41.3, "mean_absolute_difference_in_changes_between_members_as_percent_of_their_mean_size": 0.7}}}]}